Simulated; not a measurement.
{"formula": "CuAs10", "space_group": "P-1", "property": "electric field gradients and quadrupole couplings", "method": {"name": "r²SCAN+rVV10", "program": "dft", "known_error": "In our tests on 74 crystals, 83 quadrupole couplings of various elements lay typically 10% from the measured ones, and within 25% four times in five, though small ones can be far off."}, "notes": ["The gradients are for atoms at rest. Vzz is the tensor's principal value of largest size. A coupling is the size of eQVzz/h, for the isotope's tabulated quadrupole moment Q (Stone, IAEA, INDC(NDS)-0833, 2021). A site's number counts its element's sites in the structure's order."], "caution": "Some of these results are doubtful; see the notes after them.", "structure": {"cell": {"a": 7.566, "b": 12.126, "c": 12.415, "alpha": 70.98, "beta": 84.35, "gamma": 84.87}, "sites": [["Cu", "2i", 0.2247, 0.325, 0.2495], ["Cu", "2i", 0.2303, 0.6139, 0.9601], ["As", "2i", 0.039, 0.8134, 0.4176], ["As", "2i", 0.0392, 0.0448, 0.1882], ["As", "2i", 0.0453, 0.3249, 0.9577], ["As", "2i", 0.0536, 0.5931, 0.6951], ["As", "2i", 0.1584, 0.385, 0.7547], ["As", "2i", 0.1645, 0.121, -0.008], ["As", "2i", 0.1704, 0.616, 0.4969], ["As", "2i", 0.1847, 0.8482, 0.226], ["As", "2i", 0.213, 0.9372, 0.486], ["As", "2i", 0.2378, 0.707, 0.7589], ["As", "2i", 0.2269, 0.116, 0.2989], ["As", "2i", 0.2379, 0.4088, 0.0482], ["As", "2i", 0.4774, 0.9208, 0.7858], ["As", "2i", 0.485, 0.6573, 0.0299], ["As", "2i", 0.4875, 0.148, 0.5479], ["As", "2i", 0.4812, 0.4001, 0.7635], ["As", "2i", 0.4892, 0.3871, 0.2908], ["As", "2i", 0.4953, 0.1288, 0.7492], ["As", "2i", 0.49, 0.6419, 0.5064], ["As", "2i", 0.4843, 0.1334, 0.0106]], "relaxed_in": "r²SCAN+rVV10", "starting_structure": "a guess, made by putting other elements into another crystal's structure, and relaxing or resizing it with learned potentials"}, "values": {"sites": {"Cu1": {"Vzz_1e21_V_per_m2": -1.15, "asymmetry": 0.91, "Vzz_axis": "at 54° to its shortest bond (to As)", "isotope": "63Cu", "quadrupole_coupling_size_MHz": 6.11, "highest_NQR_line_MHz": 3.46}, "Cu2": {"Vzz_1e21_V_per_m2": 3.22, "asymmetry": 0.92, "Vzz_axis": "at 45° to its shortest bond (to As)", "isotope": "63Cu", "quadrupole_coupling_size_MHz": 17.1, "highest_NQR_line_MHz": 9.68}, "As1": {"Vzz_1e21_V_per_m2": -16.8, "asymmetry": 0.31, "isotope": "75As", "quadrupole_coupling_size_MHz": 126, "highest_NQR_line_MHz": 64.1}, "As2": {"Vzz_1e21_V_per_m2": -16.6, "asymmetry": 0.4, "isotope": "75As", "quadrupole_coupling_size_MHz": 125, "highest_NQR_line_MHz": 64.1}, "As3": {"Vzz_1e21_V_per_m2": -17.2, "asymmetry": 0.03, "isotope": "75As", "quadrupole_coupling_size_MHz": 129, "highest_NQR_line_MHz": 64.5}, "As4": {"Vzz_1e21_V_per_m2": -18.9, "asymmetry": 0.1, "isotope": "75As", "quadrupole_coupling_size_MHz": 142, "highest_NQR_line_MHz": 71.3}, "As5": {"Vzz_1e21_V_per_m2": -16.2, "asymmetry": 0.25, "isotope": "75As", "quadrupole_coupling_size_MHz": 122, "highest_NQR_line_MHz": 61.4}, "As6": {"Vzz_1e21_V_per_m2": -16.5, "asymmetry": 0.3, "isotope": "75As", "quadrupole_coupling_size_MHz": 124, "highest_NQR_line_MHz": 63.1}, "As7": {"Vzz_1e21_V_per_m2": -16.4, "asymmetry": 0.29, "isotope": "75As", "quadrupole_coupling_size_MHz": 124, "highest_NQR_line_MHz": 62.6}, "As8": {"Vzz_1e21_V_per_m2": -16.5, "asymmetry": 0.42, "isotope": "75As", "quadrupole_coupling_size_MHz": 124, "highest_NQR_line_MHz": 63.7}, "As9": {"Vzz_1e21_V_per_m2": -19.9, "asymmetry": 0.13, "isotope": "75As", "quadrupole_coupling_size_MHz": 149, "highest_NQR_line_MHz": 74.9}, "As10": {"Vzz_1e21_V_per_m2": -26.7, "asymmetry": 0.61, "isotope": "75As", "quadrupole_coupling_size_MHz": 201, "highest_NQR_line_MHz": 107}, "As11": {"Vzz_1e21_V_per_m2": -18.1, "asymmetry": 0.32, "isotope": "75As", "quadrupole_coupling_size_MHz": 136, "highest_NQR_line_MHz": 69.1}, "As12": {"Vzz_1e21_V_per_m2": -25.4, "asymmetry": 0.73, "isotope": "75As", "quadrupole_coupling_size_MHz": 191, "highest_NQR_line_MHz": 104}, "As13": {"Vzz_1e21_V_per_m2": -15.4, "asymmetry": 0.42, "isotope": "75As", "quadrupole_coupling_size_MHz": 115, "highest_NQR_line_MHz": 59.4}, "As14": {"Vzz_1e21_V_per_m2": -17.7, "asymmetry": 0.05, "isotope": "75As", "quadrupole_coupling_size_MHz": 133, "highest_NQR_line_MHz": 66.6}, "As15": {"Vzz_1e21_V_per_m2": -16.0, "asymmetry": 0.43, "isotope": "75As", "quadrupole_coupling_size_MHz": 120, "highest_NQR_line_MHz": 61.9}, "As16": {"Vzz_1e21_V_per_m2": -16.1, "asymmetry": 0.22, "isotope": "75As", "quadrupole_coupling_size_MHz": 121, "highest_NQR_line_MHz": 60.9}, "As17": {"Vzz_1e21_V_per_m2": -18.4, "asymmetry": 0.11, "isotope": "75As", "quadrupole_coupling_size_MHz": 138, "highest_NQR_line_MHz": 69.4}, "As18": {"Vzz_1e21_V_per_m2": -15.9, "asymmetry": 0.38, "isotope": "75As", "quadrupole_coupling_size_MHz": 119, "highest_NQR_line_MHz": 61.1}, "As19": {"Vzz_1e21_V_per_m2": -16.0, "asymmetry": 0.26, "isotope": "75As", "quadrupole_coupling_size_MHz": 120, "highest_NQR_line_MHz": 60.9}, "As20": {"Vzz_1e21_V_per_m2": -16.0, "asymmetry": 0.28, "isotope": "75As", "quadrupole_coupling_size_MHz": 121, "highest_NQR_line_MHz": 61.0}}}, "ground_state": {"method": "r²SCAN+rVV10", "program": "dft", "energy_above_hull_meV_per_atom": 4, "magnetic_order": "none"}, "notes_on_the_results": {"notes": ["By Löwdin's projections, Cu1's d orbitals hold 9.76 electrons, and dxy + dx²−y² − (dxz + dyz)/2 − dz² is −0.01, with z along the axis of Vzz; Cu2's d orbitals hold 9.75 electrons, and dxy + dx²−y² − (dxz + dyz)/2 − dz² is +0.01, with z along the axis of Vzz. These counts move charge from anions to cations, so they compare only between sites with like neighbours, and to about 0.03 electron. A positive imbalance makes Vzz more positive, but uneven p orbitals, which aren't counted, often outweigh it.", "Where the asymmetry is near 1, Vzz's sign and axis say little.", "The remaining notes are on the crystal's structure and ground state.", "The crystal's relaxation moved far from the starting structure.", "At its size, the gap in r²SCAN+rVV10 is typically 20 to 40% too narrow, by our tests, and can be under half the real one."]}, "run_times": {"this_property": ["r²SCAN+rVV10 single point with electric field gradients (44 atoms, 36 k-points): 2.0 min on 16 vCPUs (Intel Xeon).", "r²SCAN+rVV10 single point (44 atoms, 36 k-points): 71 s on 16 vCPUs (AMD EPYC).", "Together these used 51 vCPU-minutes."]}}